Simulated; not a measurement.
{"formula": "Na2TeO4", "space_group": "Pbcn", "property": "band gap under pressure", "method": {"name": "r²SCAN, from cells of slightly less and more volume with the shape and atoms relaxed, at 0 K", "program": "dft", "known_error": "In our tests of r²SCAN on nine mostly stiff crystals without moments, the gap's dE/d ln V was on average 1.0 eV from the measured one and its dE/dP 7 meV per GPa, though a soft crystal's error per GPa can be many times that."}, "notes": ["The slopes leave out spin–orbit coupling, which can change them.", "The remaining notes are on the crystal's structure and ground state.", "The gap in r²SCAN is typically 20 to 30% too narrow, by our tests."], "values": {"gap_slope_with_pressure_meV_per_GPa": 53.4, "gap_slope_with_log_volume_eV": -3.74, "least_direct_gap_slope_with_log_volume_eV": -3.74, "hydrostatic_bulk_modulus_GPa": 70.0}, "structure": {"cell": {"a": 5.736, "b": 12.151, "c": 5.214}, "sites": [["Na", "4c", 0, 0.1415, 0.25], ["Na", "4c", 0, 0.7247, 0.25], ["Te", "4c", 0, 0.4282, 0.25], ["O", "8d", 0.1791, 0.4494, 0.5716], ["O", "8d", 0.2024, 0.3256, 0.1119]], "relaxed_in": "r²SCAN", "starting_structure": "a measured one from the Crystallography Open Database"}, "ground_state": {"method": "r²SCAN", "program": "dft", "energy_above_hull_meV_per_atom": 0, "band_gap_eV": 2.78, "band_gap_with_spin_orbit_eV": 2.79, "magnetic_order": "none"}, "notes_on_the_results": {"notes": ["With 2% less and more volume (steps of 0.02 in ln V), and the shape and atoms relaxed, the pressure changes by +1.46 and −1.33 GPa, which is a bulk modulus of 70.0 GPa. Each 1% of volume changes a by 0.50%, b by 0.30% and c by 0.20%.", "The r²SCAN gap changes by +76 meV when squeezed and by −73 meV when stretched, so dE/d ln V is −3.74 eV and dE/dP is 53.4 meV per GPa.", "The gap stays direct, so the least direct gap has nearly the same slope."]}, "run_times": {"this_property": ["r²SCAN relaxation in a fixed cell, 4 runs (28 atoms, 147 k-points): from 84 s to 1.9 min (both of those: 5 steps) on 4 vCPUs (Intel Xeon), summing to 6.4 min.", "r²SCAN relaxation in a fixed cell, 2 runs (28 atoms, 147 k-points, 2 steps): 16 to 18 s each on 16 vCPUs (AMD EPYC).", "r²SCAN single point with band energies, 3 runs (28 atoms, 24 k-points, bands at 36 k-points): 10 to 12 s each on 16 vCPUs (AMD EPYC), summing to 33 s.", "Together these used 43 vCPU-minutes."]}}